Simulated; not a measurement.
{"formula": "KBiMo2O8", "space_group": "P-3m1", "property": "refractive index and optical absorption", "method": {"name": "r²SCAN with spin–orbit coupling, by independent particles, with the shift that would give HSE06's gap without the coupling, and without excitons, local fields or phonons", "program": "dft", "known_error": "In our tests it missed 15 measured gaps of compounds of Tl, Pb or Bi by 0.4 eV on average, mostly too low, and eight refractive indices were 4% too high."}, "notes": ["Each transition is smeared by 0.1 eV, which limits how well an onset is placed.", "The onsets share the error of HSE06's gap. In our tests on 35 oxides of early transition metals to which it gave over 4 eV, HSE06's gap was always wider than the measured one, mostly an edge of absorption, by 1.0 eV on average.", "The remaining notes are on the crystal's structure and ground state.", "With spin–orbit coupling a gap in r²SCAN is usually too narrow, so it needn't be nearer the real one than the gap without."], "structure": {"cell": {"a": 6.001, "c": 7.475}, "sites": [["K", "1a", 0, 0, 0], ["Bi", "1b", 0, 0, 0.5], ["Mo", "2d", "1/3", "2/3", 0.2229], ["O", "2d", "1/3", "2/3", -0.007], ["O", "6i", 0.1707, 0.8293, 0.2994]], "relaxed_in": "r²SCAN", "starting_structure": "a calculated one from the Alexandria database"}, "values": {"refractive_index_at_long_wavelengths": 1.94, "electronic_permittivity": 3.77, "refractive_index_at_589_nm": 2.01, "birefringence_at_long_wavelengths": 0.014, "birefringence_at_589_nm": 0.001, "abbe_number": 19, "onset_of_direct_absorption_at_1_per_μm_eV": 4.08, "onset_above_band_gap_eV": 0.0, "onset_of_direct_absorption_at_10_per_μm_eV": 4.15, "direct_absorption_at_589_nm_per_μm": 0, "efficiency_of_an_ideal_solar_cell_0.5_μm_thick_by_direct_absorption_percent": 0.0}, "ground_state": {"method": "r²SCAN", "program": "dft", "energy_above_hull_meV_per_atom": 50, "magnetic_order": "none"}, "notes_on_the_results": {"notes": ["Every transition is moved up by 0.80 eV, which without the coupling would make the least direct gap 4.64 eV, as in HSE06. The coupling narrows r²SCAN's least direct gap by 0.56 eV, to 3.28 eV, which the shift makes 4.08 eV. It narrows r²SCAN's band gap by 0.49 eV, and the same change turns the 4.57 eV in HSE06 into 4.08 eV.", "The polarisations' onsets lie close together: their spread, from where one reaches 1 per μm to where all do, is 0.01 eV.", "Up to 11 eV, the mean ε₂, smoothed by 0.1 eV, has peaks of 2.6 at 4.3 eV, 3.0 at 5.1 eV, 5.7 at 6.1 eV and 5.3 at 8.2 eV.", "Without the coupling, by the same functional and shift, absorption would reach 1 per μm at 4.64 eV, which is 0.07 eV above its band gap of 4.57 eV; the spread between polarisations would be 0.09 eV; the index at 589 nm would be 1.98; the Abbe number would be 21.6; a film's efficiency would be 0.0%.", "The remaining notes are on the crystal's structure and ground state.", "The crystal lies 50 meV per atom above another structure of this formula, one built by analogy with a form of RbBiMo₂O₈, in space group P2_1/c.", "Without spin–orbit coupling, a wide gap in r²SCAN of an oxide of Bi is typically within about 10% of the measured edge of absorption."]}, "run_times": {"this_property": ["HSE06 single point with band energies (12 atoms, 18 k-points, bands at 2 k-points): 16 s on 16 vCPUs (Intel Xeon).", "r²SCAN+SOC single point with band energies (12 atoms, 36 k-points, with a search for the band edges over many further k-points): 9 s on 16 vCPUs (Intel Xeon).", "r²SCAN+SOC single point with independent-particle optics (12 atoms, 100 k-points, 6,400-point k-mesh for the optics, 212 bands): 27 min on 16 vCPUs (Intel Xeon).", "r²SCAN single point with independent-particle optics (12 atoms, 100 k-points, 6,400-point k-mesh for the optics, 106 bands): 1.9 min on 16 vCPUs (Intel Xeon).", "r²SCAN single point with independent-particle optics (12 atoms, 100 k-points, 106 bands, k·p interpolation between the k-points): 76 s on 4 vCPUs (Intel Xeon).", "Together these used 7.8 vCPU-hours."]}}